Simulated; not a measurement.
{"formula": "Sc3ZrC2Sb2", "space_group": "P3m1", "property": "relaxed structure and formation energy", "method": {"name": "r²SCAN", "program": "dft", "known_error": "On compounds other than oxides and halides in our tests, it missed measured formation enthalpies by 0.06 eV per atom and volumes by 1.6% on average. Its competing phases and elements may have used any of our builds. Put on one zero, their energies agreed within 0.13 meV per atom in nine of ten, but about one magnetic run in fifty ended in another state."}, "notes": ["A learned potential took the relaxation's first steps, and DFT finished it. No distortion of lower symmetry was looked for, except any that an order of spins or orbitals brings, so the crystal may be unstable against one.", "The values with spin–orbit coupling rest on a further run, with no atom moved. All the others leave it out.", "The hull is built from a list of measured and predicted phases of these elements, in the same method. Most of those were relaxed by a learned potential and then loosely by DFT, which in a few left the potential's cell as it was.", "In our tests the cohesive energies of 22 transition metals missed by 0.4 eV per atom on average, and a compound carries its elements' errors in proportion.", "The states at the Fermi level are averaged over about 0.1 eV.", "A label such as Sc1 counts that element's sites, in the structure's order.", "Our list of phases has no other structure of this formula, so none was compared."], "structure": {"cell": {"a": 3.429, "c": 14.136}, "sites": [["Sc", "1a", 0, 0, 0], ["Sc", "1a", 0, 0, 0.3303], ["Sc", "1b", "1/3", "2/3", 0.4988], ["Zr", "1b", "1/3", "2/3", 0.8273], ["C", "1c", "2/3", "1/3", 0.4152], ["C", "1c", "2/3", "1/3", 0.9126], ["Sb", "1a", 0, 0, 0.6653], ["Sb", "1b", "1/3", "2/3", 0.1643]], "relaxed_in": "r²SCAN", "before_relaxation": {"source": "a calculated one from the Open Quantum Materials Database", "space_group": "P3m1", "cell": {"a": 3.415, "c": 14.325}, "sites": [["Sc", "1a", 0, 0, 0], ["Sc", "1a", 0, 0, 0.332], ["Sc", "1b", "1/3", "2/3", 0.4985], ["Zr", "1b", "1/3", "2/3", 0.8297], ["C", "1c", "2/3", "1/3", 0.4156], ["C", "1c", "2/3", "1/3", 0.9147], ["Sb", "1a", 0, 0, 0.6659], ["Sb", "1b", "1/3", "2/3", 0.1655]]}}, "values": {"formation_energy_eV_per_atom": -0.874, "energy_above_hull_meV_per_atom": 96, "cohesive_energy_eV_per_atom": 5.64, "band_gap_eV": 0.0, "states_at_fermi_level_per_eV_per_atom": 0.52, "unenhanced_sommerfeld_coefficient_mJ_per_K2_per_mol_of_atoms": 1.24, "density_g_per_cm3": 5.7, "volume_Å3_per_atom": 17.99, "magnetic_order": "none", "formation_energy_with_spin_orbit_eV_per_atom": -0.874, "band_gap_with_spin_orbit_eV": 0.0, "states_at_fermi_level_with_spin_orbit_per_eV_per_atom": 0.52, "dimensions_of_bonding": 3, "is_polar": true, "nearest_neighbours_Å": {"Sc–C": 2.31, "Zr–C": 2.32, "Zr–Sb": 3.03, "Sc–Sb": 3.05}, "neighbours": {"Sc1": "3 C at 2.33 Å, 3 Sb at 3.05 Å, 3 Zr at 3.14 Å and 6 Sc at 3.43 Å", "Sc2 and Sc3": "3 C at 2.31 to 2.32 Å, 3 Sb at 3.07 to 3.08 Å and 9 Sc at 3.10 to 3.43 Å", "Zr": "3 C at 2.32 Å, 3 Sb at 3.03 Å, 3 Sc at 3.14 Å and 6 Zr at 3.43 Å", "C1": "6 Sc (3 at 2.31 and 3 at 2.32 Å) [CSc₆ octahedron, angles 84 to 96°]", "C2": "3 Zr at 2.32 Å and 3 Sc at 2.33 Å [CZr₃Sc₃ octahedron, angles 85 to 95°]", "Sb1": "3 Zr at 3.03 Å, 3 Sc at 3.08 Å and 6 Sb at 3.43 Å [anticuboctahedron]", "Sb2": "6 Sc (3 at 3.05 and 3 at 3.07 Å) and 6 Sb at 3.43 Å [anticuboctahedron]"}, "lowest_mixture_of_other_formulas": [{"formula": "ScSb", "space_group": "Fm-3m", "share_of_atoms": 0.4, "formation_energy_eV_per_atom": -1.121, "structure_is_from": "the Materials Project"}, {"formula": "ZrC", "space_group": "Fm-3m", "share_of_atoms": 0.25, "formation_energy_eV_per_atom": -1.003, "structure_is_from": "the Materials Project"}, {"formula": "Sc3C4", "space_group": "P4/mnc", "share_of_atoms": 0.175, "formation_energy_eV_per_atom": -0.554, "structure_is_from": "the Materials Project"}, {"formula": "Sc4CSb2", "space_group": "I4/mmm", "share_of_atoms": 0.175, "formation_energy_eV_per_atom": -0.993, "structure_is_from": "OQMD"}], "energy_above_that_mixture_meV_per_atom": 96}, "notes_on_the_results": {"notes": ["Through its 3 C, Sc1 shares edges with 3 Zr, and corners with 6 Sc (Sc–C–Sc 95°) and 3 Zr. Through their 3 C, Sc2 and Sc3 each share edges with 3 Sc, and corners with 9 Sc (Sc–C–Sc 96 to 180°). Through its 3 C, Zr shares edges with 3 Sc, and corners with 3 Sc and 6 Zr (Zr–C–Zr 95°). That count leaves out Sb.", "The formation energy is relative to hcp Sc (ferromagnetic in r²SCAN, unlike the real metal; the moments lower that metal by about 40 meV per Sc atom), ω-Zr (lower in r²SCAN than its usual form), graphite and rhombohedral Sb.", "No lower state came from starting with parallel spins."]}, "run_times": {"relaxation_and_ground_state": ["The learned potential PET-MAD, first guess at the structure, which DFT may not use (8 atoms): 13 s on 4 vCPUs (AMD EPYC).", "r²SCAN single point, 5 runs (8 atoms): from 8 s (300 k-points, light settings) to 22 s (784 k-points) on 4 vCPUs, summing to 82 s.", "r²SCAN relaxation (8 atoms, 288 k-points, 5 steps): 21 s on 4 vCPUs (AMD EPYC).", "r²SCAN single point with band energies (8 atoms, 432 k-points, bands at 211 k-points): 10 s on 16 vCPUs (AMD EPYC).", "r²SCAN single point with density of states (8 atoms, 162 k-points, 1,296-point k-mesh for the density of states): 18 s on 4 vCPUs (AMD EPYC).", "r²SCAN+SOC single point with density of states (8 atoms, 162 k-points, 1,296-point k-mesh for the density of states): 20 s on 16 vCPUs (AMD EPYC).", "Together these used 17 vCPU-minutes."]}}